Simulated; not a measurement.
{"formula": "TiIr3", "space_group": "Pm-3m", "property": "optical response and colour of a metal", "method": {"name": "r²SCAN", "program": "dft", "known_error": "In our tests on 21 metals, its reflectance near 633 nm missed the measured one by 4 percentage points in the median, but by 19 to 28 in copper, TiN and AuAl₂, and in an earlier test by 38 in VN."}, "notes": ["The spectrum is that of independent particles, without local fields or spin–orbit coupling. The free electrons' damping isn't calculated, but taken as 0.1 eV. The transitions between bands are smeared by 0.1 eV, and their lifetimes, which would smooth peaks and dips, are left out.", "A reflectance is a flat surface's at normal incidence, and the colour is that of its mirror reflection in daylight. They and ε are means over polarisations. The film is free-standing and has that mean ε, and the sunlight is AM1.5G. The sphere is far smaller than the wavelength, and a value for a range is a mean over photon energy. The dip is the lowest clear local minimum from 390 to 750 nm, and its place is only rough.", "The lowest plasmon is taken as the first energy at which ε₁ rises through zero with an ε₂ under 2, or under 5 if that zero is sharp."], "caution": "The crystal's structure or ground state is in some doubt; see the notes after the results.", "structure": {"cell": {"a": 3.851}, "sites": [["Ti", "1a", 0, 0, 0], ["Ir", "3c", 0, 0.5, 0.5]], "relaxed_in": "r²SCAN", "starting_structure": "a measured one from the Crystallography Open Database"}, "values": {"unscreened_plasma_energy_of_free_electrons_eV": 6.04, "lowest_plasmon_eV": null, "interband_onset_eV": null, "reflectance_percent": {"450 nm": 67, "550 nm": 61, "633 nm": 58, "650 nm": 56}, "permittivity_at_633_nm": {"ε1": 27, "ε2": 35}, "dip_in_reflectance": {"wavelength_nm": 740, "reflectance_percent": 46}, "interband_ε2": {"0.5 eV": 39, "0.75 eV": 28, "1 eV": 27, "1.25 eV": 42, "1.5 eV": 22, "2 eV": 37, "3 eV": 40, "5 eV": 8.0}, "colour_CIELAB": {"L*": 82, "a*": -1, "b*": -5, "C*": 5}, "sunlight_absorbed_by_an_opaque_piece_percent": 37, "daylight_through_a_10_nm_film_percent": 9, "absorption_of_a_small_sphere_in_water_um2_per_um3": {"400 to 700 nm": 5.3, "700 to 1350 nm": 4.5}, "mean_interband_ε2_from_800_to_2500_nm": 32}, "ground_state": {"method": "r²SCAN", "program": "dft", "energy_above_hull_meV_per_atom": 0, "magnetic_order": "none"}, "notes_on_the_results": {"notes": ["The mean ε₁ first rises through zero at 0.98 eV, but with an ε₂ of 30 that is too damped to count as a plasmon. The mean ε has no plasmon up to 24 eV.", "Up to 8 eV, the mean ε₂ of the transitions between bands has local peaks of 47 at 1.2 eV and 50 at 2.5 eV. It is already over 1 at 0.3 eV, the lowest energy that is looked at, so no onset is given.", "Between 0.5 and 5 eV, a small sphere of it in water absorbs with its most prominent peak at 1.56 eV, where its cross-section for each volume is 7.8 μm² per μm³ and ε is 2.8 + 20i. By 5 eV that cross-section has risen further, to 42. The sphere's plasmon needs ε₁ near −3.5 and a small ε₂.", "The remaining notes are on the crystal's structure and ground state.", "Learned potentials relaxed some other structures of this formula and put them higher, and DFT didn't calculate them, so one may still be lower."]}, "run_times": {"this_property": ["r²SCAN single point with independent-particle optics (4 atoms, 11×11×11 k-mesh, 39 empty bands): 2.0 min on 4 vCPUs (Intel Xeon)."]}}